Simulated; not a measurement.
{"formula": "MgHfIrCu", "space_group": "F-43m", "property": "optical response and colour of a metal", "method": {"name": "r²SCAN", "program": "dft", "known_error": "In our tests on 21 metals, its reflectance near 633 nm missed the measured one by 4 percentage points in the median, but by 19 to 28 in copper, TiN and AuAl₂, and in an earlier test by 38 in VN."}, "notes": ["The spectrum is that of independent particles, without local fields or spin–orbit coupling. The free electrons' damping isn't calculated, but taken as 0.1 eV. The transitions between bands are smeared by 0.1 eV, and their lifetimes, which would smooth peaks and dips, are left out.", "A reflectance is a flat surface's at normal incidence, and the colour is that of its mirror reflection in daylight. They and ε are means over polarisations. The film is free-standing and has that mean ε, and the sunlight is AM1.5G. The sphere is far smaller than the wavelength, and a value for a range is a mean over photon energy. The dip is the lowest clear local minimum from 390 to 750 nm, and its place is only rough.", "r²SCAN puts the filled d bands of Cu too high, so any transitions from them begin too low, in a true metal by some tenths of an eV.", "The lowest plasmon is taken as the first energy at which ε₁ rises through zero with an ε₂ under 2, or under 5 if that zero is sharp. The strongest peak of energy loss can lie far higher. Over 8 eV ε₁ often grazes zero, so the plasmon can be many eV wide, and another zero could have counted. Its energy hasn't been tested against measurement."], "values": {"unscreened_plasma_energy_of_free_electrons_eV": 5.17, "lowest_plasmon_eV": 14.07, "interband_onset_eV": null, "reflectance_percent": {"450 nm": 39, "550 nm": 40, "633 nm": 42, "650 nm": 44}, "permittivity_at_633_nm": {"ε1": -0.12, "ε2": 9.6}, "dip_in_reflectance": {"wavelength_nm": 480, "reflectance_percent": 34}, "interband_ε2": {"0.5 eV": 42, "0.75 eV": 42, "1 eV": 37, "1.25 eV": 25, "1.5 eV": 12, "2 eV": 9.4, "3 eV": 14, "5 eV": 11}, "plasmonic_quality_−ε1/ε2_at_633_nm": 0.01, "colour_CIELAB": {"L*": 69, "a*": 3, "b*": 1, "C*": 3}, "sunlight_absorbed_by_an_opaque_piece_percent": 43, "daylight_through_a_10_nm_film_percent": 41, "absorption_of_a_small_sphere_in_water_um2_per_um3": {"400 to 700 nm": 17, "700 to 1350 nm": 7.2}, "mean_interband_ε2_from_800_to_2500_nm": 32}, "structure": {"cell": {"a": 6.347}, "sites": [["Mg", "4a", 0, 0, 0], ["Hf", "4b", 0.5, 0.5, 0.5], ["Ir", "4c", 0.25, 0.25, 0.25], ["Cu", "4d", 0.75, 0.75, 0.75]], "relaxed_in": "r²SCAN", "starting_structure": "a calculated one from the Alexandria database"}, "ground_state": {"method": "r²SCAN", "program": "dft", "energy_above_hull_meV_per_atom": 59, "magnetic_order": "none"}, "notes_on_the_results": {"notes": ["The mean ε₁ first rises through zero at 1.97 eV, but with an ε₂ of 9.6 that is too damped to count as a plasmon. The lowest zero that is sharp, or has little loss, is the plasmon at 14.07 eV.", "Up to 8 eV, the mean ε₂ of the transitions between bands has local peaks of 15 at 3.3 eV and 14 at 5.3 eV. It is already over 1 at 0.3 eV, the lowest energy that is looked at, so no onset is given. A clear window, in which it stays under 1 just above the plasmon, is looked for only where the plasmon lies under 5 eV.", "Between 0.5 and 5 eV, a small sphere of it in water absorbs with its most prominent peak at 3.96 eV, where its cross-section for each volume is 52 μm² per μm³ and ε is −1.5 + 7.6i. The sphere's plasmon needs ε₁ near −3.5 and a small ε₂."]}, "run_times": {"this_property": ["r²SCAN single point with independent-particle optics (4 atoms, 1,024 k-points, 67 bands, k·p interpolation between the k-points): 25 s on 4 vCPUs (AMD EPYC)."]}}